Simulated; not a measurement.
{"formula": "La3InSn3", "space_group": "C2/m", "property": "Bader charges", "method": {"name": "r²SCAN, with Bader's analysis of the density", "program": "our DFT code", "known_error": "In our tests on over 100 crystals, our DFT code's and VASP's mean charges of an element differed by 0.01 e in the median, and by about 0.3 e at most, in perchlorates, where our DFT code's match a calculation with all the electrons."}, "notes": ["Sites are numbered by element in the order of the structure's list, and are given only where an element's atoms differ by 0.05 e or more.", "A Bader charge is not an oxidation state: in a salt it's usually smaller, and in an alloy it also counts how the atoms share the space.", "Our own script averages the atoms' charges, and gives any maximum of the density on a bond between two like atoms of a non-metal or metalloid to those atoms.", "Electrons between the atoms, as in an electride, count as an atom's unless the density has a maximum there.", "The values leave out spin–orbit coupling."], "values": {"mean_charges_e": {"La": 1.31, "In": -0.48, "Sn": -1.15}, "charges_of_unlike_sites_e": {"Sn1": -0.82, "Sn2": -1.31, "Sn3": -1.32}, "mean_basin_volumes_Å3": {"La": 26.4, "In": 28.6, "Sn": 35.9}}, "structure": {"cell": {"a": 12.147, "b": 4.745, "c": 15.67, "beta": 107.25}, "sites": [["La", "4i", 0.013, 0, 0.3766], ["La", "4i", 0.1065, 0, 0.9232], ["La", "4i", 0.2303, 0, 0.2271], ["In", "4i", 0.2725, 0, 0.6217], ["Sn", "4i", 0.3667, 0, 0.4589], ["Sn", "4i", 0.3826, 0, 0.9238], ["Sn", "4i", 0.4971, 0, 0.777]], "relaxed_in": "r²SCAN", "starting_structure": "a calculated one from the Alexandria database"}, "ground_state": {"method": "r²SCAN", "program": "our DFT code", "energy_above_hull_meV_per_atom": 51, "magnetic_order": "none"}, "run_times": {"this_property": ["Our DFT code, r²SCAN single point with Bader charges (14 atoms, 288 k-points): 39 s on 16 vCPUs (Intel Xeon)."]}}